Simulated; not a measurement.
{"formula": "ZnTe", "space_group": "P6_3mc", "property": "point defect", "of": {"defect": "Cu on Zn's site", "site": ["Zn", "2b", "1/3", "2/3", 0.1248]}, "method": {"name": "r²SCAN+rVV10 supercell at one k-point, searched from several starting structures in PBEsol, corrected for its size, and set against HSE06's band edges", "program": "VASP 6.6.1, with our DFT code for the band edges and the permittivity, and pydefect 0.10.1 for the correction", "known_error": "Twenty-nine levels of Ti to Cu, nearly all in tetrahedral semiconductors, were 0.2 eV from measured ones on average, but both in gaps of over 3.5 eV were 0.8 too high, and localised holes were up to 0.8 eV too deep; formation energies were 0.5 eV off for Schottky and Frenkel pairs, nearly all in halides, and a like calculation of neutral oxygen vacancies was 0.8 eV off."}, "notes": ["Charges from +1 to −3 were calculated, in a supercell of 112 atoms whose images lie 11.4 Å apart. There, at one mean-value k-point, away from Γ, VASP relaxed 17 defect structures with PBEsol, and then, with r²SCAN+rVV10, the best at each charge that the defect held. A relaxation stops, often at its first step in the second functional, once it is predicted to gain under 4 meV more in the first or 8 meV in the second, and that gain is counted. One that runs out of steps may have up to 50 meV left. The size correction (after Kumagai and Oba) uses a static permittivity of 10.2 to 10.3 by axis. Of three sites it is on the one that is lowest at a charge of −1, by 0.01 and 0.02 eV in PBEsol. Its other charges were started only there, and on another site its levels may differ. Of the four sites that Zn has, only three were calculated.", "Where Cu has a partly filled d or f shell, its levels are less sure, since r²SCAN misplaces such a shell.", "The remaining notes are on the crystal's structure and ground state.", "A crystal with this formula and space group has been made, but this one began from another, predicted structure, and needn't have the same arrangement of atoms.", "The gap in r²SCAN+rVV10 is typically 20 to 30% too narrow, by our tests.", "With spin–orbit coupling a gap in r²SCAN+rVV10 is usually too narrow, so it needn't be nearer the real one than the gap without."], "caution": "Some of these results are doubtful; see the notes after them.", "values": {"host_band_gap_eV": 2.33, "stable_charges": [0, -1], "further_charges_may_be_stable": true, "transition_levels": [{"charges": "0/-1", "above_valence_band_eV": 0.55, "below_conduction_band_eV": 1.78, "kind": "hole localised at the defect"}], "formation_energy_with_fermi_level_at_valence_band_top_eV": {"+1": 0.77, "0": 0.35, "-1": 0.89}, "formation_energy_with_fermi_level_in_mid_gap_eV": -0.27, "growth_for_these_energies": {"favours_the_defect": "most", "chemical_potentials_from_elements_at_0_K_eV": {"Cu": -0.13, "Zn": -1.06}, "in_equilibrium_with": ["solid CuTe from the Materials Project"]}, "unpaired_electrons": {"0": 1, "-1": 0}}, "measured": ["Measured on ZnTe (F-43m): defect level above the valence band 0.15 eV (for Cu, acceptor, Zn site).", "Measured on ZnTe (F-43m): defect level above the valence band 150 meV (for Cu, acceptor).", "Measured on ZnTe (F-43m): defect level above the valence band 0.15 eV (for Cu, acceptor, Cu on Zn site)."], "structure": {"cell": {"a": 4.297, "c": 28.127}, "sites": [["Zn", "2a", 0, 0, 0], ["Zn", "2b", "1/3", "2/3", 0.1248], ["Zn", "2b", "1/3", "2/3", 0.3752], ["Zn", "2b", "1/3", "2/3", 0.7499], ["Te", "2a", 0, 0, 0.0936], ["Te", "2b", "1/3", "2/3", 0.2184], ["Te", "2b", "1/3", "2/3", 0.4687], ["Te", "2b", "1/3", "2/3", 0.8438]], "relaxed_in": "r²SCAN+rVV10", "starting_structure": "a guess, made by putting other elements into another crystal's structure, and relaxing or resizing it with learned potentials"}, "ground_state": {"method": "r²SCAN+rVV10", "program": "our DFT code", "energy_above_hull_meV_per_atom": 0, "magnetic_order": "none"}, "notes_on_the_results": {"notes": ["Aligned by the mean electrostatic potential, HSE06's valence-band top lies 0.26 eV below r²SCAN+rVV10's, and its conduction-band bottom 0.22 eV above r²SCAN+rVV10's, whose gap is 1.85 eV with the supercell's settings. These values leave out spin–orbit coupling, which narrows the ground state's gap by 0.27 eV. Unless it is said below, a deep level stays put while those edges move, so its depth changes by that edge's shift.", "At the level (0/−1) the hole is localised on a single Cu (one with 4 Te neighbours). Its energy is taken from the orbital that it empties, in the distorted cell with that orbital filled, since r²SCAN would spread it out, and moves with the valence-band top from r²SCAN to HSE06. In our tests holes that spread this far over their neighbours came out 0.2 to 0.3 eV too deep in a cell of the usual size. It isn't known whether the defect can turn positive, since no starting structure put a second hole into the first one's distortion.", "At a charge of −1, it has 4 Te at 2.55 Å, where Zn had 4 Te at 2.63 Å. At a charge of 0 the defect has the localised hole. 40% of its orbital is on one Cu, with 22% in all on two Te nearby. The Cu's 4 bonds to Te, of 2.55 Å, lengthen by between 0.01 and 0.04 Å.", "The following capture's numbers are only for information, and aren't settled, since the carrier is loosely trapped, and in GaN such a one's emission came out 0.8 eV too low. At a charge of 0 the defect can capture an electron from the conduction-band bottom, which frees 1.78 eV. The atoms then move, by 2.4 amu^½ Å in mass-weighted distance, and give 0.13 eV to phonons, so the emission peaks at 1.65 eV. Of that relaxation, 0.03 eV is the correction for the cell's size, mostly for the ions' polarisation beyond it. The motion and its forces are only those within the cell. By the forces that set off that motion, the phonons' mean energy is 21 meV, and so the Huang–Rhys factor is 6.4. That makes the band 0.12 eV wide at half its height in the cold, and 0.20 eV at 300 K. The two states' parabolas cross 5.1 eV up, which is the classical barrier to capture without light. Any error in HSE06's gap passes into these energies.", "With the Fermi level less than 1.43 eV below the conduction-band bottom its energy is below zero, so it would form until it had pushed the Fermi level back.", "At a charge of +1, where it isn't stable, the last carriers may be the band's own, which only so small a cell holds near the defect. Only the nearest neighbours are listed, so longer bonds may be left out.", "Another form of this crystal is 1 meV per atom lower, so this one may be unstable to a distortion that this supercell can't hold."]}, "run_times": {"this_property": ["Our DFT code, r²SCAN single point, 2 runs (16 atoms): 14 s (27 k-points) and 42 s (162 k-points) on 4 vCPUs (AMD EPYC).", "Our DFT code, r²SCAN single point with band energies (16 atoms, 27 k-points, bands at 32 k-points): 18 s on 16 vCPUs (AMD EPYC).", "Our DFT code, r²SCAN single point with band energies (16 atoms, 27 k-points, bands at 3 k-points): 12 s on 4 vCPUs (AMD EPYC).", "Our DFT code, HSE06 single point with band energies (16 atoms, 27 k-points, bands at 1 k-point): 2.3 min on 16 vCPUs (Intel Xeon).", "Our DFT code, r²SCAN single point with band energies (16 atoms, 49 k-points, bands at 4 k-points): 15 s on 4 vCPUs (Intel Xeon).", "Our DFT code, r²SCAN DFPT Γ-point phonons, permittivity and Born charges with their ground state (16 atoms, 49 k-points, 200-point k-mesh for the density and further k-points of its own for the field's response): 2.6 min on 16 vCPUs (Intel Xeon).", "pydefect, finite-size charge corrections, 23 runs: 2 to 6 s each on 4 vCPUs (AMD EPYC), summing to 75 s.", "Its runs, timed or not, include those on the perfect crystal, and any on an element, but not those behind its hull of competing phases."]}}